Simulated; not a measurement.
{"film": "Ir", "face": "Ir(111)", "precursor": "IrH(CO)4", "co_reactants": ["H2O2"], "about": "A calculated cycle of thermal atomic layer deposition (ALD), in growth on one face of the film itself, so it says nothing of nucleation on another material. Its values are calculated, and use a measurement only where they say so. The precursor and the process may never have been tried, and volatility wasn't calculated. * marks an adsorbed species, (g) a gas and (s) a solid. Formulas show which atoms are joined, and no multiple bonds.", "caveat": "In rev-vdW-DF2's tests of this slab with Cl, CO and an adatom, a finer k-mesh than the energies' moved an energy of adsorption by up to 0.02 eV (1.0%), a wider cell (where the site was the same) by 0.05 eV (2.3%), and more held layers by 0.06 eV (2.9%), where the percentages are of those energies' mean size.", "series": ["Thermal ALD on Ir(111) with H2O2, in which the metal's precursor changes", "Thermal ALD on Ir(111) from IrH(CO)4, in which the co-reactant changes", "Thermal ALD from IrH(CO)4 and H2O2, in which the film or its face changes"], "conditions": "IrH(CO)4 at 10 Pa for 2 s, then H2O2 at 100 Pa for 10 s, each followed by 5 s in vacuum.", "method": {"slab": "The slab was cut from the crystal at rev-vdW-DF2's lattice (a = 3.859 Å), and is 11.1 Å thick, with its lowest 67% of atoms held.", "dft": "Plane-wave PAW DFT in our DFT code. Each adsorbed fragment and each step was calculated alone on a slab about 11 to 14 Å wide. Learned potentials proposed poses and paths, and rev-vdW-DF2 gave the structures and the adsorbates' harmonic vibrations. r²SCAN+rVV10, optB88-vdW and RPBE are single points on those. optB88-vdW is close kin to rev-vdW-DF2, so their agreement shows little. RPBE has no dispersion, and can leave a molecule unbound on those structures, which acts as a false barrier to its landing, so its kinetics means little for bulky precursors.", "network": "The steps were listed by rule: the loss of each ligand, the scissions of small fragments, chosen transfers of H and of ligands, and the ways to volatile products. A step outside that list may be faster. A metal complex or silane that any of our cycles doses is taken only in the pose in which it lands, even where a step makes it on the face. Some have a form that is lower by 0.2 to about 2 eV, so such a step can be far too slow. No step here joins C* to C2*, which can matter. ", "rates": "Harmonic transition-state theory, on the adsorbates' own modes less a saddle's lowest, with those under 50 cm⁻¹ raised to that, and ideal gases with their full entropy. There's no tunnelling, and equivalent paths count once. Diffusion and a molecule's landing in its adsorbed state are assumed to have no barrier. An atom joins or leaves a solid, with no barrier, as a bare adatom. On a flat face a lone one usually lies well above the solid, so the last ligand may leave more easily at a real step or island. A metal atom can also do so with one of the face's O, as at a kink, and in a further run with one halogen. Either can give etching, which may or may not be real. Where DFT's layers of a compound film's own elements, or of Al or Zn, gather into islands, atoms also pass straight between those and the solids, which can speed etching as well as growth, though a step's values are a lone adatom's. Other atoms first have to leave theirs.", "simulation": "Our own mean-field rate equations, with 15 sites a nm² and nothing fitted to measurements, ran from the clean face for up to 100 cycles. Residues can go on building up for thousands, so even a growth that isn't marked as still changing may later fall, or stop. By-products never return, one with a metal, Si or B but no C or H leaves no faster than its vapour pressure in that functional allows (where it isn't also a reactant, and the calculated solids and 100 Pa of O2 can make it up; RPBE's is often many powers of ten above the others', and can give false etching), and the face keeps its structure. In a cycle, residues stay on top and block the face, and a solid that their chemical potentials favour is only noted. The precursor was also run by itself, on the steps that all its cycles on this face share, and once more with its metal's carbides, nitrides, oxides and phosphides free to grow and one atomic layer of the film within reach. Any carbon of its own can also become graphite, with no barrier, in a third such run, and in no other. In those three its own O, and its N except on a nitride, are crowded as its other fragments are. No other solid has a surface of its own, so the model can miss the growth of an oxide that ends a real window. The cycles ended sooner only where they repeated exactly, or were very slow to integrate. Any others are marked as still changing if their deposit varied by over 5% plus 0.005 atoms a nm² in the last 30, unless they swing. A swing's mean can depend on the time steps. Bare foreign adatoms that are under 1e-20 a site name no solid, unless the face also holds islands of them, or bare carbon chains.", "crowding": "A fragment's binding weakens as in DFT's layers of it, or of one with the same two or more atoms other than H, and steeply beyond the densest, which a small cell can make too sharp for a large ligand. Any other, and NH3, is raised by the layer's spreading pressure times its van der Waals footprint, and if it's volatile by at most its binding. Any attraction in DFT's layers is left out, unless single atoms gather into islands. A gas with a calculated vapour pressure counts as volatile above 1e-4 Pa, a sharp switch that can itself start or stop the growth. Only this cycle's own layers lend their curves, so another cycle on this face may crowd the same fragment differently. A molecule that may lie on top of the layer takes almost no room, so one that evaporates slowly can pile up past a layer. A metal complex's saddle is raised as its reactants are, and any other by the mean of its two sides. There are no hydrogen bonds between unlike species, so NH3 and H2O are hindered too much. In 5678 of our rev-vdW-DF2 calculations of a fragment or a saddle in a layer of another, made after this rule was chosen, the mean rise was 0.52 eV, and 0.80 eV by this rule, whose mean error was 0.50 eV (77% of the rises' mean size). 40% of those layers were of O, CO, Cl or F, and 75% on pure metals. A full layer can jam, since a step's products need their whole size in it, which can give a false lack of growth. Growth can be very sensitive to those sizes: making one residue 7% smaller cut one cycle's a hundredfold, and giving fragments that differ only in H their own sizes, in place of one, moved some onsets by over 200 K, in several functionals alike. The model also assumes that H crowds only H, that bare metal atoms crowd only each other, that a co-reactant's own O, N, halogen, Si, B, Al or Zn species crowd only each other (but for O beside a halide or oxide precursor), and that all the rest crowd each other. In DFT's layers those groups do crowd each other. The assumption stands in for a real layer's defects and for reactions on top of it, so the groups' amounts can add up to more than a real face holds. One further run has a single group."}, "checks_against_measurements": ["This model missed our pass mark against published processes (70% of each outcome right, and temperatures within 50 K, better than guessing their median and 75% in order). So did an earlier version, whose cases guided its changes. It ran at its own doses, on flat faces, and is fitted to no case, but wasn't built blind to any. Growth counted, self-limited or not, at any temperature that the paper tried, unless one foreign solid stayed favoured. The figures are rev-vdW-DF2's. Its new cases are too few for a pass. Of 6 processes that grew the metal, it grew it in 3, but all of those are just old cases with one more dose. In 6 that grew an oxide or a nitride, it grew no metal, but nothing else either. For 7 precursors, its temperatures of decomposition were a mean 219 K from the published ones (42% of the absolute temperature; +162 K with its sign), or 120 K (23%; +40 K) if their carbon can become graphite, against 85 K for guessing their median. Many of the published ones are only upper bounds, and one is disputed. On the old cases, which are no test of the changes, it grew the metal in 19 of the 24 that did (RPBE in 4, and rev-vdW-DF2 in 2 if every adsorbate crowds every other), and wrongly in 3 of the 11 that didn't. It was off by 78 K (16%; +58 K) in 18 lowest reported temperatures of growth, against 47 K for guessing, and by 267 K (50%; +255 K) in 8 of decomposition, or 126 K (24%; +37 K) with graphite, against 86 K. Temperatures outside 50 to 650 °C count as those ends, and without graphite 9 of the 15 precursors didn't decompose below 650 °C. Most of the processes that grew the metal burn the ligands of Ru, Rh or Ir, and none confirms the model's growth from a chloride, or of a silicide or an aluminide.", "Against the tabulated enthalpies of 26 whole reactions of 12 precursors (halides, carbonyls and RuO₄), for each molecule of precursor, the mean absolute error was 1.57 eV (47% of the mean size) in rev-vdW-DF2, 1.59 (47%) in r²SCAN+rVV10, 1.94 (57%) in optB88-vdW and 1.76 (52%) in RPBE. Every one was too far uphill in every method, so the methods' spread doesn't show this error. VASP repeated three of them in all but RPBE, and was a further 0.05 to 0.36 eV uphill (2% to 13% of the error). In rev-vdW-DF2, 93 differences between them of over 0.3 eV (5.1 on average) were 15% off, and 95% had the right sign. So rev-vdW-DF2 missed our pass mark (0.5 eV and 15%). For 3 that burn two precursors' ligands, the mean absolute error was 5.53 eV (8.9% of the mean size) in rev-vdW-DF2, 4.46 (7.1%) in r²SCAN+rVV10, 5.67 (9.1%) in optB88-vdW and 4.88 (7.8%) in RPBE. So rev-vdW-DF2 missed our pass mark (the same).", "Against 15 barriers of small molecules on Ru, Rh, Ir and NiAl, derived from measurements (three are those of functionals that match molecular beams, one of them RPBE), the mean absolute error was 0.41 eV (46% of the mean size) in rev-vdW-DF2, 0.50 (55%) in r²SCAN+rVV10, 0.35 (39%) in optB88-vdW and 0.16 (18%) in RPBE. On average rev-vdW-DF2 put the 7 from the gas 0.56 eV (77%) too low, the 5 splittings on the surface 0.29 eV (31%) too low and the 3 recombinations 0.28 eV (22%) too high. In rev-vdW-DF2, 29 differences between them of over 0.2 eV (0.87 on average) were 58% off, and 86% had the right sign. So rev-vdW-DF2 missed our pass mark (0.2 eV and 25%, with differences under 50% off and 85% right in sign). RPBE met it. Trends between faces are barely tested. No measured case had a halogen, a precursor or a large ligand, or was on Mo or a silicide.", "Against 9 binding energies of H, O and small molecules on Ru, Rh and Ir, derived from measurements, the mean absolute error was 0.33 eV (29% of the mean size) in rev-vdW-DF2, 0.49 (43%) in r²SCAN+rVV10, 0.33 (29%) in optB88-vdW and 0.29 (25%) in RPBE. In rev-vdW-DF2, all of them were too strong. RPBE's error is mostly that of NH₃ and two alkanes, which it binds too weakly or not at all. In rev-vdW-DF2, 7 differences between them of over 0.2 eV (0.61 on average) were 25% off, and 100% had the right sign. So rev-vdW-DF2 missed our pass mark (0.2 eV and 25%, with differences under 50% off and 85% right in sign). Trends between faces are barely tested. No measured case had a halogen, a precursor or a large ligand, or was on Mo or a compound."], "this_network": {"fragments": 51, "steps": {"with a saddle": 90, "with no saddle on their lowest proposed path": 3, "with an estimated top": 3, "dropped, since a fragment of theirs falls apart by itself": 1, "left out for want of a value": 2}, "layers": 10, "left_out": ["CH3CH* + O* → CH3C* + OH*", "OOH* → O2* + H*"]}, "how_steps_are_given": "Each functional's list is the reaction energy and the barrier (electronic, in eV), and log10 of the rate constant per second at 200, 300 and 400 °C. All are for the bare face, and count from reactants that lie apart, so crowding changes them. A rate is the constant times each reactant's coverage, and a landing's is for one site at its dose's pressure. The bonds and the prefactor are rev-vdW-DF2's, and the prefactor goes with the electronic barrier at 300 °C. The lists of fastest steps rank only scissions, chosen transfers and desorption, and not additions or most other reverse steps, which may be faster.", "cycle": {"simulation": "rev-vdW-DF2's at 75 °C", "outcome": "self-limited growth", "its last cycle's balance for each Ir atom, to two figures, without traces but with side reactions, which an endless supply of gas can make huge": "IrH(CO)4(g) + 4 H2O2(g) → Ir(s) + 3.9 CO2(g) + 0.12 CO(g) + 0.42 H2(g) + 4 H2O(g)", "route": "One closed route along that cycle's net flows, for one unit of Ir. Others run beside it, so its net reaction needn't be the balance.", "net": {"reaction": "IrH(CO)4(g) + 9/2 H2O2(g) → Ir(s) + 4 CO2(g) + 5 H2O(g)", "electronic energy, and free energy at 200, 300 and 400 °C with each gas at 1 bar, in eV": {"rev-vdW-DF2": [-15.96, -17.79, -18.18, -18.55], "r²SCAN+rVV10": [-16.53, -18.35, -18.74, -19.11], "optB88-vdW": [-15.82, -17.65, -18.04, -18.41], "RPBE": [-15.91, -17.74, -18.13, -18.5]}, "agreement": "The functionals agree on the sign at 300 °C, where they differ by up to 0.70 eV, or 4% of its mean size.", "by_other_methods": {"about": "Enthalpy at 298 K, partly from measurement. The gases and the solid's free atoms are in each method, in Gaussians, with rev-vdW-DF2's vibrations. The atoms condense by their elements' measured enthalpies of sublimation (CRC Handbook, 2000), and a compound forms from its elements in rev-vdW-DF2. It has no spin–orbit coupling, whose lowering of a heavy atom would put deposition further downhill. No rate or simulation uses it. Against the tabulated enthalpies of 12 reductions of gaseous halides and oxides by H₂, the mean absolute error was 0.46 eV (20% of the mean size) in ωB97M-V, 0.55 (23%) in ωB97M(2) and 0.35 (15%) in CCSD(T). So ωB97M-V missed our pass mark (0.5 eV and 15%). On the 26 reactions by which the slabs' methods were checked, the mean absolute error was 0.72 eV (21% of the mean size) in ωB97M-V, 0.85 (25%) in ωB97M(2) and 0.32 (9.4%) in CCSD(T). On the 3 that burn ligands, the mean absolute error was 1.68 eV (2.7% of the mean size) in ωB97M-V, 1.68 (2.7%) in ωB97M(2) and 0.32 (2.1%) in CCSD(T) (on the 1 that gave a value). No scored case had Rh or Ir.", "enthalpy_at_25_°C_eV": {"CCSD(T)": -16.18, "ωB97M-V": -16.24, "ωB97M(2)": -15.72}}}, "doses": [{"dose": "IrH(CO)4", "sum": "IrH(CO)4(g) + 4 O* → Ir(s) + 4 CO2(g) + H*", "steps": [{"step": "IrH(CO)4(g) → IrH(CO)2* + 2 CO*", "note": "No minimum was found for IrH(CO)4*, whose pieces stand for it.", "rev-vdW-DF2": [-4.91, 0.0, 3.7, 3.6, 3.6], "r²SCAN+rVV10": [-5.63, 0.0, 3.7, 3.6, 3.6], "optB88-vdW": [-4.89, 0.0, 3.7, 3.6, 3.6], "RPBE": [-3.58, 0.0, 3.7, 3.6, 3.6]}, {"step": "IrH(CO)2* → Ir(CO)2* + H*", "rev-vdW-DF2": [0.05, 0.18, 10.9, 11.2, 11.4], "r²SCAN+rVV10": [0.06, 0.18, 10.9, 11.1, 11.4], "optB88-vdW": [0.02, 0.2, 10.7, 11.0, 11.2], "RPBE": [0.03, 0.31, 9.5, 10.0, 10.4], "bonds_at_the_saddle": "Ir–H 2.36 Å", "log10_prefactor": 12.8}, {"step": "Ir(CO)2* → Ir(CO)* + CO*", "rev-vdW-DF2": [-0.04, 0.29, 9.3, 9.8, 10.2], "r²SCAN+rVV10": [-0.11, 0.22, 10.0, 10.4, 10.7], "optB88-vdW": [-0.03, 0.3, 9.2, 9.7, 10.1], "RPBE": [0.04, 0.43, 7.8, 8.6, 9.2], "bonds_at_the_saddle": "Ir–C 2.98 Å", "log10_prefactor": 12.4}, {"step": "Ir(CO)* → Ir* + CO*", "rev-vdW-DF2": [0.11, 0.48, 7.4, 8.2, 8.8], "r²SCAN+rVV10": [0.08, 0.45, 7.6, 8.4, 9.0], "optB88-vdW": [0.12, 0.52, 6.9, 7.9, 8.5], "RPBE": [0.26, 0.73, 4.7, 6.0, 7.0], "bonds_at_the_saddle": "Ir–C 2.27 Å", "log10_prefactor": 12.4}, {"step": "CO* + O* → CO2*", "times": "4", "rev-vdW-DF2": [0.8, 1.28, -0.9, 1.5, 3.2], "r²SCAN+rVV10": [0.99, 1.42, -2.3, 0.4, 2.2], "optB88-vdW": [0.75, 1.3, -1.0, 1.4, 3.0], "RPBE": [0.36, 1.35, -1.5, 1.0, 2.7], "bonds_at_the_saddle": "O–C 1.76 Å", "log10_prefactor": 12.8}, {"step": "CO2* → CO2(g)", "times": "4", "rev-vdW-DF2": [0.17, 0.17, 12.3, 12.5, 12.6], "r²SCAN+rVV10": [0.26, 0.26, 11.4, 11.7, 11.9], "optB88-vdW": [0.22, 0.22, 11.8, 12.0, 12.2], "RPBE": [-0.1, 0.0, 13.0, 13.1, 13.1], "log10_prefactor": 14.0}, {"step": "Ir* → Ir(s)", "reaction_energy_eV": {"rev-vdW-DF2": -1.83, "r²SCAN+rVV10": -1.93, "optB88-vdW": -1.73, "RPBE": -1.72}}]}, {"dose": "H2O2", "sum": "9/2 H2O2(g) + H* → 5 H2O(g) + 4 O*", "steps": [{"step": "H2O2(g) → H2O2*", "times": "9/2", "rev-vdW-DF2": [-0.66, 0.0, 5.1, 5.1, 5.1], "r²SCAN+rVV10": [-0.84, 0.0, 5.1, 5.1, 5.1], "optB88-vdW": [-0.66, 0.0, 5.1, 5.1, 5.1], "RPBE": [-0.08, 0.0, 2.8, 2.9, 2.9]}, {"step": "H2O2* → 2 OH*", "times": "9/2", "rev-vdW-DF2": [-2.38, 0.07, 12.1, 12.3, 12.4], "r²SCAN+rVV10": [-2.59, 0.11, 11.8, 12.0, 12.1], "optB88-vdW": [-2.38, 0.07, 12.2, 12.3, 12.4], "RPBE": [-2.07, 0.14, 11.4, 11.7, 11.8], "bonds_at_the_saddle": "O–O 1.58 Å", "log10_prefactor": 12.9}, {"step": "2 OH* → H2O* + O*", "times": "5", "rev-vdW-DF2": [-0.49, 0.0, 13.0, 13.1, 13.1], "r²SCAN+rVV10": [-0.47, 0.0, 13.0, 13.1, 13.1], "optB88-vdW": [-0.48, 0.0, 13.0, 13.1, 13.1], "RPBE": [-0.58, 0.0, 13.0, 13.1, 13.1], "bonds_at_the_saddle": "O–H 1.23 Å, H–O 1.20 Å", "log10_prefactor": 13.1}, {"step": "H2O* → H2O(g)", "times": "5", "rev-vdW-DF2": [0.53, 0.53, 10.0, 10.8, 11.3], "r²SCAN+rVV10": [0.7, 0.7, 8.2, 9.3, 10.1], "optB88-vdW": [0.52, 0.52, 10.1, 10.9, 11.4], "RPBE": [0.08, 0.08, 13.0, 13.1, 13.1], "log10_prefactor": 15.5}, {"step": "H* + O* → OH*", "rev-vdW-DF2": [0.26, 1.18, 1.0, 3.1, 4.6], "r²SCAN+rVV10": [0.29, 1.33, -0.6, 1.8, 3.5], "optB88-vdW": [0.25, 1.21, 0.7, 2.9, 4.4], "RPBE": [0.2, 1.17, 1.1, 3.2, 4.7], "bonds_at_the_saddle": "O–H 1.43 Å", "log10_prefactor": 13.5}]}]}, "competing_reactions": {"fastest_steps_of_each_reactant_and_ligand": {"H2O2*": [{"step": "H2O2* → 2 OH*", "values": "as above"}, {"step": "H2O2* → H2O2(g)", "rev-vdW-DF2": [0.66, 0.66, 9.1, 10.2, 10.9], "r²SCAN+rVV10": [0.84, 0.84, 7.1, 8.6, 9.5], "optB88-vdW": [0.66, 0.66, 9.0, 10.1, 10.9], "RPBE": [0.08, 0.08, 13.0, 13.1, 13.1], "log10_prefactor": 16.0}, {"step": "H2O2* → OOH* + H*", "note": "In DFT further bonds parted beyond its top.", "rev-vdW-DF2": [-0.04, 0.55, 8.3, 9.1, 9.6], "r²SCAN+rVV10": [-0.06, 0.63, 7.6, 8.4, 9.0], "optB88-vdW": [-0.07, 0.58, 8.1, 8.8, 9.4], "RPBE": [0.01, 0.63, 7.5, 8.4, 9.0], "bonds_at_the_saddle": "O–H 1.40 Å", "log10_prefactor": 13.9}], "CO*": [{"step": "CO* → CO(g)", "rev-vdW-DF2": [2.18, 2.18, -6.5, -2.7, 0.0], "r²SCAN+rVV10": [2.43, 2.43, -9.2, -4.8, -1.8], "optB88-vdW": [2.13, 2.13, -6.0, -2.3, 0.4], "RPBE": [1.8, 1.8, -2.5, 0.7, 2.9], "log10_prefactor": 16.5}, {"step": "CO* → C* + O*", "rev-vdW-DF2": [1.25, 3.12, -20.5, -14.8, -10.8], "r²SCAN+rVV10": [1.18, 3.24, -21.8, -15.9, -11.8], "optB88-vdW": [1.36, 3.23, -21.7, -15.8, -11.7], "RPBE": [1.66, 3.49, -24.5, -18.1, -13.6], "bonds_at_the_saddle": "C–O 1.82 Å", "log10_prefactor": 12.6}]}, "the_precursor_alone": {"about": "One dose and purge of the precursor on the clean face at 400 °C, in rev-vdW-DF2's simulation.", "gases_given_off_less_taken_up_per_nm2": {"CO(g)": 460000, "IrH(CO)4(g)": -120000, "H2(g)": 58000}, "left_on_each_nm2": {}, "one_of_its_routes": "IrH(CO)4(g) → Ir(s) + 4 CO(g) + 1/2 H2(g)", "steps": [{"step": "IrH(CO)4(g) → IrH(CO)2* + 2 CO*", "values": "as above"}, {"step": "IrH(CO)2* → Ir(CO)2* + H*", "values": "as above"}, {"step": "Ir(CO)2* → Ir(CO)* + CO*", "values": "as above"}, {"step": "Ir(CO)* → Ir* + CO*", "values": "as above"}, {"step": "CO* → CO(g)", "times": "4", "values": "as above"}, {"step": "2 H* → H2*", "times": "1/2", "rev-vdW-DF2": [0.96, 1.01, 4.0, 6.0, 7.3], "r²SCAN+rVV10": [1.18, 1.19, 2.2, 4.4, 6.0], "optB88-vdW": [0.88, 0.95, 4.7, 6.5, 7.8], "RPBE": [0.77, 0.93, 4.9, 6.7, 7.9], "bonds_at_the_saddle": "H–H 0.76 Å", "log10_prefactor": 14.9}, {"step": "H2* → H2(g)", "times": "1/2", "rev-vdW-DF2": [0.05, 0.05, 11.1, 11.0, 11.0], "r²SCAN+rVV10": [0.06, 0.06, 11.0, 10.9, 10.9], "optB88-vdW": [0.06, 0.06, 11.0, 10.9, 10.9], "RPBE": [-0.02, 0.0, 11.8, 11.6, 11.5], "log10_prefactor": 11.4}, {"step": "Ir* → Ir(s)", "values": "as above"}]}, "by_thermodynamics": {"about": "Each reactant's most favourable overall reaction by itself or with the film, whatever its rate, among the calculated solids and this network's gases, by rev-vdW-DF2's free energy at 300 °C.", "IrH(CO)4": {"reaction": "IrH(CO)4(g) → Ir(s) + 7/4 C(s) + 2 CO2(g) + 1/4 CH4(g)", "electronic energy, and free energy at 200, 300 and 400 °C with each gas at 1 bar, in eV": {"rev-vdW-DF2": [-2.73, -2.99, -3.06, -3.13], "r²SCAN+rVV10": [-2.81, -3.07, -3.14, -3.21], "optB88-vdW": [-2.6, -2.86, -2.94, -3.01], "RPBE": [-2.0, -2.26, -2.33, -2.4]}, "agreement": "The functionals agree on the sign at 300 °C, where they differ by up to 0.81 eV, or 28% of its mean size."}, "H2O2": {"reaction": "1/2 Ir(s) + H2O2(g) → 1/2 IrO2(s) + H2O(g)", "electronic energy, and free energy at 200, 300 and 400 °C with each gas at 1 bar, in eV": {"rev-vdW-DF2": [-2.42, -2.28, -2.25, -2.22], "r²SCAN+rVV10": [-2.63, -2.5, -2.47, -2.43], "optB88-vdW": [-2.54, -2.4, -2.37, -2.34], "RPBE": [-2.03, -1.9, -1.87, -1.83]}, "agreement": "The functionals agree on the sign at 300 °C, where they differ by up to 0.60 eV, or 27% of its mean size."}}, "decomposition_in_the_gas": {"method": "Single points in Gaussian bases in our DFT code, on PBE0-D3(BJ) structures, for the single steps that a search with the learned potential OrbMol-v2 found likeliest. Saddles have transition-state theory's rates, and bonds that break without one a ceiling, from rejoining at every collision. The rates are for 10 Pa of the vapour in 100 Pa of N2, and are forward ones alone, so less is lost where the products rejoin. Surfaces, chains and routes of several steps aren't counted, and can be far faster. Against 5 measured rates of silanes' and aluminium alkyls' eliminations at high pressure, the rates were off by a mean factor of 18.1 in ωB97M-V, 19.8 in PBE0-D3(BJ) and 86.0 in r²SCAN-D4. As free-energy barriers, in ωB97M-V, 8 differences between them of over 0.2 eV (0.68 on average) were 29% off, and 100% had the right sign. So ωB97M-V missed our pass mark (tenfold, with differences under 50% off and 85% right in sign). No transition metal's rate was checked, nor the slowing at low pressure. These rates aren't in the simulation.", "IrH(CO)4": {"fastest_at_400_°C": "IrH(CO)4 → IrH(CO)3 + CO", "log10 of a ceiling on the calculated channels' forward rate per second at 200, 300 and 400 °C": {"ωB97M-V": [4.3, 5.4, 6.0], "PBE0-D3(BJ)": [3.1, 4.5, 5.4], "r²SCAN-D4": [2.6, 4.2, 5.2], "ωB97M(2)": [3.8, 5.0, 5.8], "CCSD(T)": [4.7, 5.6, 6.1]}}, "H2O2": {"fastest_at_400_°C": "H2O2 → 2 OH", "doubts": ["The total lacks H2O2 → H2 + O2, which has no rate but may be faster."], "log10 of a ceiling on the calculated channels' forward rate per second at 200, 300 and 400 °C": {"ωB97M-V": [-11.9, -8.1, -5.5], "PBE0-D3(BJ)": [-11.1, -7.5, -4.9], "r²SCAN-D4": [-10.5, -7.0, -4.5], "ωB97M(2)": [-12.1, -8.3, -5.6], "CCSD(T)": [-11.5, -7.8, -5.2]}}}}, "simulated_growth": {"about": "Simulated every 25 °C. Growth is the metal's atoms a nm² in the last cycle, and counts from 0.15. It's unlimited, as in chemical vapour deposition, if it's over 30 or if a dose of the precursor by itself still deposits over a quarter as much after 200 to 1,900 s of it, on the shared steps, which lack any traps or routes that this cycle's add. That deposit may then still be changing, by tenfold or more. What one reactant deposits otherwise is named at about that share, and etching is a net loss of the metal. Such rates assume an endless supply of gas. Self-limited growth needn't be saturated, since the cycle may clear the residues that stop a reactant by itself. A window is where growth is self-limited, the metal's share of the deposit is within 9 at.% of the film's, the precursor doesn't go on depositing with its residues, and no foreign solid is named. One is named only if it's favoured at the end of every dose (in unlimited growth, of the precursor's), among the elements and the incomplete set of compounds, nearly all binary, that were calculated. The face also has to hold over one atom a nm² of each of its foreign elements, even if only in whole ligands, so a solid may be favoured within a window too. Of several, the one that gains most for each of its atoms is named, though another may be more stable. All four functionals put every checked deposition from a halide, a carbonyl or RuO4 too far uphill, by about half of its enthalpy's mean size, so a lack of growth, or etching, may be false even where they agree.", "doubt": "The precursor's carbon has no sink in the model's main runs, so any that stays shuts the face, and limits the growth by assumption. A lack of deposition by the precursor alone, or a window's upper end, is therefore no sign that it's stable. In the other limit, if its carbon can also become graphite with no barrier, which may be too easy, the precursor alone first goes on depositing at 75 °C in rev-vdW-DF2. Only bare C atoms and chains become graphite, so any other fragments can jam the face, and delay that by over 100 K. IrO2 or IrO3 leaves as fast as its vapour pressure in the model allows at 325 to 600 and 650 °C in rev-vdW-DF2; 500 to 650 °C in r²SCAN+rVV10; 325 to 650 °C in optB88-vdW. That rate is an upper bound, and the pressure can be several powers of ten off, so any etching, onset or end of growth there is unsure.", "rev-vdW-DF2": {"outcomes": {"50 to 75 °C": "self-limited growth", "100 to 650 °C": "unlimited growth"}, "°C": [100, 150, 200, 250, 300, 350, 400], "Ir in a cycle": [6.3, 90, 1800, 20000, 120000, 120000, 120000], "Ir from the precursor alone, with no sink for its carbon": [3.6, 88, 1800, 20000, 120000, 120000, 120000], "Ir from the precursor alone, if its residues can form solids, and its carbon graphite, with no barrier": [3.6, 88, 1800, 20000, 120000, 120000, 120000], "C left in broken ligands by its first dose": [0, 0, 0, 0, 0, 0, 0]}, "r²SCAN+rVV10": {"outcomes": {"50 to 75 °C": "self-limited growth", "100 to 650 °C": "unlimited growth"}, "°C": [100, 150, 200, 250, 300, 350, 400], "Ir in a cycle": [4.7, 17, 310, 4200, 34000, 120000, 120000], "Ir from the precursor alone, with no sink for its carbon": [1.9, 15, 310, 4200, 34000, 120000, 120000], "Ir from the precursor alone, if its residues can form solids, and its carbon graphite, with no barrier": [1.9, 15, 310, 4200, 34000, 120000, 120000], "C left in broken ligands by its first dose": [0, 0, 0, 0, 0, 0, 0]}, "optB88-vdW": {"outcomes": {"50 °C": "self-limited growth", "75 to 650 °C": "unlimited growth"}, "°C": [100, 150, 200, 250, 300, 350, 400], "Ir in a cycle": [8.1, 170, 3100, 32000, 130000, 120000, 120000], "Ir from the precursor alone, with no sink for its carbon": [6.0, 160, 3100, 32000, 130000, 120000, 120000], "Ir from the precursor alone, if its residues can form solids, and its carbon graphite, with no barrier": [6.0, 160, 3100, 32000, 130000, 120000, 120000], "C left in broken ligands by its first dose": [0, 0, 0, 0, 0, 0, 0]}, "RPBE": {"outcomes": {"50 to 75 °C": "self-limited growth", "100 to 650 °C": "unlimited growth"}, "°C": [100, 150, 200, 250, 300, 350, 400], "Ir in a cycle": [6.3, 110, 2100, 23000, 120000, 120000, 120000], "Ir from the precursor alone, with no sink for its carbon": [3.5, 110, 2100, 23000, 120000, 120000, 120000], "Ir from the precursor alone, if its residues can form solids, and its carbon graphite, with no barrier": [3.5, 110, 2100, 23000, 120000, 120000, 120000], "C left in broken ligands by its first dose": [0, 0, 0, 0, 0, 0, 0]}, "rev-vdW-DF2, if every adsorbate crowds every other": {"50 to 75 °C": "self-limited growth", "100 °C": "unlimited growth", "125 to 225 °C": "no growth of Ir, with solid IrO2 favoured", "250 to 650 °C": "unlimited growth"}}, "one_simulated_cycle": {"about": "Cycle 3 of rev-vdW-DF2's simulation at 75 °C, on each nm². Only the largest amounts are given.", "doses": [{"dose": "IrH(CO)4", "gases_given_off_less_taken_up": {"CO2(g)": 7.6, "IrH(CO)4(g)": -4.3, "H2(g)": 1.8, "CO(g)": 0.5, "H2O(g)": 0.0094}, "left_after_its_purge": {"CO*": 4.6, "O*": 3.0, "Ir(CO)3*": 1.4, "H*": 0.69, "Ir(CO)2*": 0.068}}, {"dose": "H2O2", "gases_given_off_less_taken_up": {"H2O(g)": 17, "H2O2(g)": -17, "CO2(g)": 9.1}, "left_after_its_purge": {"O*": 11}}]}, "simulated_window_up_to_400_°C": {"rev-vdW-DF2": "50 to 75 °C", "r²SCAN+rVV10": "50 to 75 °C", "optB88-vdW": "50 °C", "RPBE": "50 to 75 °C", "agreement": "All have one, and share 50 °C.", "rev-vdW-DF2, if every adsorbate crowds every other": "50 to 75 °C", "rev-vdW-DF2, if the steps whose tops weren't found have no barrier": "50 to 75 °C", "what the precursor's own deposition leaves of each window if its carbon can also become graphite with no barrier": {"rev-vdW-DF2": "50 to 75 °C", "r²SCAN+rVV10": "50 to 75 °C", "optB88-vdW": "50 °C", "RPBE": "50 to 75 °C"}, "solids_within_a_cycle": "At 75 °C rev-vdW-DF2 favours solid IrO2 after H2O2, by 0.43 eV an atom. The model keeps such atoms on top, for another dose to remove, so a real film may be less pure, or that solid."}}